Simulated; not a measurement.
{"formula": "C10H9N3O2", "space_group": "P-1", "property": "Bader charges", "method": {"name": "r²SCAN+rVV10, with Bader's analysis of the density", "program": "our DFT code", "known_error": "In our tests on over 100 crystals, our DFT code's and VASP's mean charges of an element differed by 0.01 e in the median, and by about 0.3 e at most, in perchlorates, where our DFT code's match a calculation with all the electrons."}, "notes": ["Sites are numbered by element in the order of the structure's list, and are given only where an element's atoms differ by 0.05 e or more.", "A Bader charge is not an oxidation state: in a salt it's usually smaller, and in an alloy it also counts how the atoms share the space.", "Our own script averages the atoms' charges, and gives any maximum of the density on a bond between two like atoms of a non-metal or metalloid to those atoms."], "caution": "The crystal's structure or ground state is in some doubt; see the notes after the results.", "values": {"mean_charges_e": {"C": 0.14, "H": 0.09, "O": -0.5, "N": -0.41}, "charges_of_unlike_sites_e": {"C1": 0.35, "C2": -0.08, "C3": -0.08, "C4": 0.01, "C5": 0.01, "C6": 0.04, "C7": 0.43, "C8": -0.02, "C9": 0.51, "C10": 0.24, "H1": 0.06, "H2": 0.1, "H3": 0.09, "H4": 0.07, "H5": 0.1, "H6": 0.15, "H7": 0.06, "H8": 0.06, "H9": 0.12, "N1": -0.86, "N2": -0.71, "N3": 0.35}, "mean_basin_volumes_Å3": {"C": 10.4, "H": 6.1, "O": 15.8, "N": 10.8}}, "structure": {"cell": {"a": 4.177, "b": 8.192, "c": 13.426, "alpha": 96.28, "beta": 97.78, "gamma": 96.64}, "sites": [["C", "2i", 0.0093, 0.0658, 0.3116], ["C", "2i", 0.1008, 0.831, 0.4103], ["C", "2i", 0.1757, 0.9202, 0.3378], ["C", "2i", 0.2417, 0.5013, 0.7956], ["C", "2i", 0.2724, 0.5696, 0.8952], ["C", "2i", 0.3381, 0.1948, 0.1309], ["C", "2i", 0.3745, 0.2653, 0.2315], ["C", "2i", 0.4169, 0.5853, 0.7303], ["C", "2i", 0.4481, 0.5611, 0.6262], ["C", "2i", 0.4783, 0.7192, 0.9296], ["H", "2i", 0.086, 0.1396, 0.5443], ["H", "2i", 0.0851, 0.3858, 0.7689], ["H", "2i", 0.1335, 0.962, 0.7642], ["H", "2i", 0.1539, 0.9034, 0.6342], ["H", "2i", 0.1394, 0.509, 0.9474], ["H", "2i", 0.1828, 0.0804, 0.101], ["H", "2i", 0.2213, 0.7244, 0.4262], ["H", "2i", 0.3575, 0.8863, 0.2912], ["H", "2i", 0.3311, 0.4627, 0.5679], ["O", "2i", 0.2922, 0.0931, 0.931], ["O", "2i", 0.2951, 0.7311, 0.0846], ["N", "2i", 0.237, 0.214, 0.311], ["N", "2i", 0.3459, 0.318, 0.3969], ["N", "2i", 0.4949, 0.7901, 0.0347]], "relaxed_in": "r²SCAN+rVV10", "starting_structure": "a measured one from the Crystallography Open Database"}, "ground_state": {"method": "r²SCAN+rVV10", "program": "our DFT code", "energy_above_hull_meV_per_atom": 394, "magnetic_order": "none"}, "notes_on_the_results": {"notes": ["The remaining notes are on the crystal's structure and ground state.", "Its volume ends 6% smaller than in the measured structure from which it began. The calculation leaves out thermal and zero-point expansion.", "In our tests on crystals of molecules, so narrow a gap in r²SCAN+rVV10 was typically 25 to 40% narrower than HSE06's, which may itself be too narrow."]}, "run_times": {"this_property": ["Our DFT code, r²SCAN+rVV10 single point with Bader charges (48 atoms, 108 k-points): 42 s on 16 vCPUs (Intel Xeon)."]}}